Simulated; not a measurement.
{"formula": "Ba4IrO6", "space_group": "R-3c", "property": "surface energy and band edges", "of": {"face": "(1 1 -2 0)", "termination": "2 Ba, with 2 O at 0.20 Å beneath it as cut"}, "method": {"name": "r²SCAN on a slab", "program": "dft", "known_error": "Magnets with a gap are untested, and on ten faces of other crystals ionisation energies were on average 0.8 eV too low in r²SCAN and 0.4 eV off in HSE06, and up to 1.7 and 1.1 too low."}, "notes": ["Those differ slightly, which adds to the error of any difference between the runs, and can by itself fail a check.", "The slab was started in the crystal's magnetic order, and no other was tried at the face.", "The moments are sizes, for each element's outermost atoms, however deep those lie. Each is within a sphere whose radius is about 0.4 of its atom's shortest bond, so a change in that bond at the face changes the value by that alone.", "The cut breaks 21.3 Ba–O (2.72 to 2.88 Å) bonds per nm², for the two new faces together.", "The slab's atoms weren't shaken in DFT, so any distortion that orders the orbitals at the face may have been missed. In our tests with a U on six faces whose ions have a choice of orbitals, shaking lowered two surface energies, by 12 and 23%.", "The slab is bare and stoichiometric. A learned potential (PET-OMat) chose its cut and starting positions, from which r²SCAN relaxed it, with its middle held. A reconstruction may have been missed.", "The values leave out spin–orbit coupling.", "The remaining notes are on the crystal's structure and ground state.", "The magnetic orders were compared without spin–orbit coupling, which is strong on Ir, and can change which is lowest.", "r²SCAN can choose the wrong magnetic order, or give one to a crystal that really has none."], "caution": "The crystal's structure or ground state is in some doubt; see the notes after the results.", "structure": {"cell": {"a": 10.257, "c": 12.625}, "sites": [["Ba", "6a", 0, 0, 0.25], ["Ba", "18e", 0.3674, 0, 0.25], ["Ir", "6b", 0, 0, 0], ["O", "36f", 0.0219, 0.1764, 0.4065]], "relaxed_in": "r²SCAN", "starting_structure": "a calculated one from the Materials Project", "slab": {"atoms": 132, "thickness_A": 30.6, "surface_cell": {"a": 7.31, "b": 10.3, "gamma": 89.9}}}, "values": {"surface_energy_J_per_m2": 0.7, "ionisation_energy_eV": 2.01, "electron_affinity_eV": 1.65, "gap_at_face_eV": 0.36, "tensile_surface_stress_averaged_over_directions_N_per_m": 0.9, "outer_atoms_move_out_from_slab_middle_A": {"Ba": -0.19}, "moment_within_spheres_of_topmost_atoms_μB": {"Ir": 0.44}, "their_moment_within_spheres_in_the_crystal_μB": {"Ir": 0.46}}, "ground_state": {"method": "r²SCAN", "program": "dft", "energy_above_hull_meV_per_atom": 0, "magnetic_order": "antiferromagnetic"}, "notes_on_the_results": {"notes": ["A calculation of the band edges in HSE06 failed.", "The remaining notes are on the crystal's structure and ground state.", "A distortion to a lower symmetry strains the crystal by up to 0.7% and shifts atoms by up to 0.04 Å, which is averaged out in the structure that is given.", "The ground state's band edges weren't searched for again with spin–orbit coupling, so its gap with that may be too wide.", "Without a U, the gap in r²SCAN of a compound with moments on an open d shell can be several times too narrow."]}, "run_times": {"this_property": ["The learned potential PET-OMat, first guess at the structure, which DFT may not use (44 atoms): 15 s on 4 vCPUs (AMD EPYC).", "The learned potential PET-OMat, screening and relaxations of candidate slabs, 5 runs: from 8 s (at most 96 atoms) to 6.6 min (at most 200 atoms, 4 faces) on 16 vCPUs, summing to 17 min.", "r²SCAN relaxation in a fixed cell, 4 runs (88 atoms, spin-polarised, cell with vacuum): from 5.8 min (12 k-points, 6 steps) to 11 min (9 k-points, 11 steps) on 16 vCPUs (AMD EPYC), summing to 32 min.", "r²SCAN relaxation in a fixed cell, 2 runs (132 atoms, spin-polarised, cell with vacuum): 6.5 min (12 k-points, 4 steps) and 16 min (6 k-points, 15 steps) on 32 vCPUs (AMD EPYC).", "r²SCAN single point, 17 runs (spin-polarised): from 31 s (44 atoms, 45 k-points) to 15 min (132 atoms, 9 k-points, cell with vacuum) on 16 vCPUs (AMD EPYC), summing to 80 min.", "r²SCAN single point (132 atoms, 36 k-points, spin-polarised, cell with vacuum): 54 min on 32 vCPUs (Intel Xeon).", "r²SCAN single point with band energies, 5 runs (spin-polarised): from 16 s (44 atoms, 12 k-points, bands at 1 k-point) to 15 min (132 atoms, 9 k-points, bands at 14 k-points, cell with vacuum) on 16 vCPUs (AMD EPYC), summing to 44 min.", "HSE06 single point with band energies (44 atoms, 12 k-points, bands at 4 k-points, spin-polarised): 2.7 min on 32 vCPUs (Intel Xeon).", "HSE06 single point, unfinished (88 atoms, 6 k-points, spin-polarised, cell with vacuum): 5.0 h on 32 vCPUs (AMD EPYC).", "r²SCAN relaxation in a fixed cell, 2 runs (132 atoms, 9 k-points, spin-polarised, cell with vacuum): 6.2 h (6 steps) and 7.7 h (7 steps) on 16 vCPUs (AMD EPYC).", "HSE06 single point, out of memory (88 atoms, 4 k-points, spin-polarised, cell with vacuum): 18 s on 32 vCPUs (AMD EPYC).", "HSE06 single point, out of memory (88 atoms, 4 k-points, spin-polarised, cell with vacuum): 15 s on 16 vCPUs (AMD EPYC).", "r²SCAN relaxation in a fixed cell, unfinished (132 atoms, 9 k-points, spin-polarised, cell with vacuum): 11 h on 16 vCPUs (AMD EPYC).", "r²SCAN relaxation in a fixed cell, unfinished (220 atoms, 6 k-points, spin-polarised, cell with vacuum): 11 h on 32 vCPUs (AMD EPYC).", "Together these used 979 vCPU-hours.", "These runs were for 5 cuts of its faces together."]}}